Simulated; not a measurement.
{"formula": "Ba4B11O20F", "space_group": "Cmc2_1", "property": "the band gap in the modified Becke–Johnson potential, a semilocal stand-in for a hybrid", "method": {"name": "the mBJ potential, starting from the crystal as relaxed in r²SCAN", "program": "VASP 6.6.1", "run_in": "mBJ", "in_general": "Tran and Blaha's potential (2009) is made for gaps. It is self-consistent on the ground state's structure and magnetic order, without spin–orbit coupling. In our tests against measured gaps, it erred by 0.2 eV without bias for 29 common s–p semiconductors, where r²SCAN was 0.55 too low. mBJ averaged 0.7 too low for wide-gap insulators, 0.4 for empty d shells and 1.3 for copper(I). Open d shells can be far off. VASP gives the potential and its levels, and our own scripts find the band edges.", "caveats": ["The authors of mBJ fitted its two parameters to the measured band gaps of 23 solids, and this crystal may have been among them."]}, "structure": {"cell": {"a": 18.841, "b": 10.727, "c": 8.648}, "sites": [["Ba", "4a", 0, 0.0845, 0], ["Ba", "4a", 0, 0.3283, 0.3689], ["Ba", "8b", 0.1728, 0.2519, 0.7037], ["B", "4a", 0, 0.3279, 0.7795], ["B", "8b", 0.0652, 0.4167, 0.0112], ["B", "8b", 0.148, 0.2536, 0.1033], ["B", "8b", 0.1627, 0.0993, 0.3143], ["B", "8b", 0.1798, 0.032, 0.0493], ["B", "8b", 0.19, 0.4671, 0.0295], ["O", "4a", 0, 0.2421, 0.6663], ["O", "4a", 0, 0.4761, 0.0544], ["O", "8b", 0.063, 0.369, 0.8481], ["O", "8b", 0.08, 0.3129, 0.1144], ["O", "8b", 0.1224, 0.4878, 0.5188], ["O", "8b", 0.1425, 0.1435, 0.0029], ["O", "8b", 0.1535, 0.0794, 0.4688], ["O", "8b", 0.1652, 0.0014, 0.214], ["O", "8b", 0.1713, 0.2185, 0.262], ["O", "8b", 0.203, 0.3409, 0.0395], ["O", "8b", 0.2434, 0.4471, 0.5291], ["F", "4a", 0, 0.0888, 0.2957]], "relaxed_in": "r²SCAN", "starting_structure": "a measured one from the Crystallography Open Database"}, "values": {"band_gap_in_mBJ_in_eV": 7.24, "excess_of_the_least_direct_gap_over_the_band_gap_in_mBJ_in_eV": 0}, "notes_on_the_results": {"notes": ["Band gap in mBJ, by VASP, on the structure that r²SCAN gave: 7.24 eV, direct, at Γ.", "The potential's strength c, which follows from the cell's mean of |∇ρ|/ρ, is 1.43. Becke and Johnson's own potential has c = 1.", "Band gap in r²SCAN itself, by our DFT code in the ground state: 5.59 eV, direct, at Γ."]}, "run_times": {"this_calculation": ["VASP, mBJ ground state and band-edge search (72 atoms, 16 k-points): 80 min on 16 vCPUs (AMD EPYC)."]}}